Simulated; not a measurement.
{"formula": "FrCu2ICl2", "space_group": "P2_1/m", "property": "electric field gradients and quadrupole couplings", "method": {"name": "r²SCAN+rVV10", "program": "dft", "known_error": "In our tests on 74 crystals, 83 quadrupole couplings of various elements lay typically 10% from the measured ones, and within 25% four times in five, though small ones can be far off."}, "notes": ["The gradients are for atoms at rest. Vzz is the tensor's principal value of largest size. A coupling is the size of eQVzz/h, for the isotope's tabulated quadrupole moment Q (Stone, IAEA, INDC(NDS)-0833, 2021). A site's number counts its element's sites in the structure's order.", "Spin–orbit coupling is left out, which can move the gradients at and beside I. In our tests it moved some heavy elements' by next to nothing, and Bi's in Bi₂Se₃ by over half.", "We haven't compared a gradient at Fr with measurement, so the known error doesn't cover it.", "The remaining notes are on the crystal's structure and ground state.", "Nearly all the compounds of Fr from which the hull is built are copies of like elements' compounds, so a missing competing phase is likelier than usual.", "r²SCAN+rVV10 puts Cu's and Ag's filled d levels too high, so such a compound's gap is typically 1 to 2 eV too narrow, and can close."], "caution": "Some of these results are doubtful; see the notes after them.", "values": {"sites": {"Fr": {"Vzz_1e21_V_per_m2": -5.53, "asymmetry": 0.89}, "Cu": {"Vzz_1e21_V_per_m2": 2.62, "asymmetry": 0.95, "Vzz_axis": "at 87° to its shortest bond (to Cl)", "isotope": "63Cu", "quadrupole_coupling_size_MHz": 13.9, "highest_NQR_line_MHz": 7.96}, "I": {"Vzz_1e21_V_per_m2": 21.8, "asymmetry": 0.83, "isotope": "127I", "quadrupole_coupling_size_MHz": 363, "highest_NQR_line_MHz": 98.7}, "Cl1": {"Vzz_1e21_V_per_m2": -7.02, "asymmetry": 0.3, "isotope": "35Cl", "quadrupole_coupling_size_MHz": 13.9, "highest_NQR_line_MHz": 7.04}, "Cl2": {"Vzz_1e21_V_per_m2": 8.36, "asymmetry": 0.77, "isotope": "35Cl", "quadrupole_coupling_size_MHz": 16.5, "highest_NQR_line_MHz": 9.03}}}, "structure": {"cell": {"a": 7.531, "b": 5.743, "c": 8.33, "beta": 109.98}, "sites": [["Fr", "2e", 0.1593, 0.25, 0.3517], ["Cu", "4f", 0.3839, 0.5205, 0.8504], ["I", "2e", 0.6842, 0.25, 0.9013], ["Cl", "2e", 0.1325, 0.25, 0.7667], ["Cl", "2e", 0.6505, 0.25, 0.389]], "relaxed_in": "r²SCAN+rVV10", "starting_structure": "a guess, made by putting other elements into another crystal's structure, with its cell estimated from like compounds, by learned potentials and a fit to DFT's volumes"}, "ground_state": {"method": "r²SCAN+rVV10", "program": "dft", "energy_above_hull_meV_per_atom": 0, "magnetic_order": "none"}, "notes_on_the_results": {"notes": ["By Löwdin's projections, Cu's d orbitals hold 9.89 electrons, and dxy + dx²−y² − (dxz + dyz)/2 − dz² is +0.01, with z along the axis of Vzz. These counts move charge from anions to cations, so they compare only between sites with like neighbours, and to about 0.03 electron. A positive imbalance makes Vzz more positive, but uneven p orbitals, which aren't counted, often outweigh it.", "Where the asymmetry is near 1, Vzz's sign and axis say little."]}, "run_times": {"this_property": ["r²SCAN+rVV10 single point with electric field gradients (12 atoms, 120 k-points): 20 s on 16 vCPUs (Intel Xeon).", "r²SCAN+rVV10 single point (12 atoms, 120 k-points): 25 s on 16 vCPUs (Intel Xeon).", "Together these used 12 vCPU-minutes."]}}